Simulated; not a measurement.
{"formula": "La2RhAuC", "space_group": "P4/mmm", "property": "relaxed structure and formation energy", "method": {"name": "r²SCAN", "program": "dft", "known_error": "On alloys and other crystals with few anions or none in our tests, it missed measured formation enthalpies by 0.05 eV per atom and volumes by 1.5% on average. Its competing phases and elements may have used any of our builds. Put on one zero, their energies agreed within 0.13 meV per atom in nine of ten, but about one magnetic run in fifty ended in another state."}, "notes": ["A learned potential took the relaxation's first steps, and DFT finished it. No distortion of lower symmetry was looked for, except any that an order of spins or orbitals brings, so the crystal may be unstable against one.", "The values with spin–orbit coupling rest on a further run, with no atom moved. All the others leave it out.", "The hull is built from a list of measured and predicted phases of these elements, in the same method. Most of those were relaxed by a learned potential and then loosely by DFT, which in a few left the potential's cell as it was.", "In our tests the cohesive energies of 22 transition metals missed by 0.4 eV per atom on average, and a compound carries its elements' errors in proportion.", "The states at the Fermi level are averaged over about 0.1 eV.", "Our list of phases has no other structure of this formula, so none was compared."], "structure": {"cell": {"a": 5.357, "c": 3.87}, "sites": [["La", "2e", 0, 0.5, 0.5], ["Rh", "1a", 0, 0, 0], ["Au", "1c", 0.5, 0.5, 0], ["C", "1b", 0, 0, 0.5]], "relaxed_in": "r²SCAN", "before_relaxation": {"source": "a calculated one from the Alexandria database", "space_group": "P4/mmm", "cell": {"a": 5.349, "c": 3.915}, "sites": [["La", "2e", 0, 0.5, 0.5], ["Rh", "1a", 0, 0, 0], ["Au", "1c", 0.5, 0.5, 0], ["C", "1b", 0, 0, 0.5]]}}, "values": {"formation_energy_eV_per_atom": -0.636, "energy_above_hull_meV_per_atom": 67, "cohesive_energy_eV_per_atom": 5.5, "band_gap_eV": 0.0, "states_at_fermi_level_per_eV_per_atom": 0.41, "unenhanced_sommerfeld_coefficient_mJ_per_K2_per_mol_of_atoms": 0.95, "density_g_per_cm3": 8.82, "volume_Å3_per_atom": 22.22, "magnetic_order": "none", "formation_energy_with_spin_orbit_eV_per_atom": -0.638, "band_gap_with_spin_orbit_eV": 0.0, "states_at_fermi_level_with_spin_orbit_per_eV_per_atom": 0.41, "dimensions_of_bonding": 3, "is_polar": false, "nearest_neighbours_Å": {"Rh–C": 1.93, "La–C": 2.68, "La–Au": 3.3}, "neighbours": {"La": "2 C at 2.68 Å (180° apart), 4 Rh at 3.30 Å, 4 Au at 3.30 Å and 6 La (4 at 3.79 and 2 at 3.87 Å)", "Rh": "2 C at 1.93 Å (180° apart) and 8 La at 3.30 Å", "Au": "8 La at 3.30 Å", "C": "2 Rh at 1.93 Å (180° apart) and 4 La at 2.68 Å [CRh₂La₄ octahedron]"}, "shortest_distances_of_other_pairs_Å": {"Rh–Au": 3.79, "Rh–Rh": 3.87, "Au–Au": 3.87}, "lowest_mixture_of_other_formulas": [{"formula": "LaAu", "space_group": "Cmcm", "share_of_atoms": 0.4, "formation_energy_eV_per_atom": -0.9, "structure_is_from": "the Materials Project"}, {"formula": "LaRhC2", "space_group": "P4_1", "share_of_atoms": 0.4, "formation_energy_eV_per_atom": -0.451, "structure_is_from": "the Materials Project"}, {"formula": "LaRh", "space_group": "P6_3/mmc", "share_of_atoms": 0.2, "formation_energy_eV_per_atom": -0.812, "structure_is_from": "Alexandria"}], "energy_above_that_mixture_meV_per_atom": 67}, "notes_on_the_results": {"notes": ["The formation energy is relative to double hcp La, fcc Rh, fcc Au and graphite.", "No lower state came from starting with parallel spins."]}, "run_times": {"relaxation_and_ground_state": ["The learned potential PET-MAD, first guess at the structure, which DFT may not use (5 atoms): 14 s on 4 vCPUs (AMD EPYC).", "r²SCAN single point, 5 runs (5 atoms): from 6 s (300 k-points, light settings) to 24 s (784 k-points) on 4 vCPUs (Intel Xeon), summing to 78 s.", "r²SCAN relaxation, 2 runs (5 atoms): 13 s (350 k-points, 4 steps) and 27 s (784 k-points, 3 steps) on 4 vCPUs (Intel Xeon).", "r²SCAN single point with band energies (5 atoms, 384 k-points, bands at 198 k-points): 17 s on 4 vCPUs (Intel Xeon).", "r²SCAN single point with density of states (5 atoms, 250 k-points, 2,000-point k-mesh for the density of states): 16 s on 4 vCPUs (Intel Xeon).", "r²SCAN+SOC single point with density of states (5 atoms, 250 k-points, 2,000-point k-mesh for the density of states): 11 s on 16 vCPUs (AMD EPYC).", "Together these used 14 vCPU-minutes."]}}